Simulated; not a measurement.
{"step": "Mo((CH3)3CN)2(CH3)Cl* + H* → Mo((CH3)3CN)2Cl* + CH4*", "face": "Mo(110)", "about": "Part of a network of reactions for the thermal atomic layer deposition of Mo on itself. The slab was cut from the crystal at rev-vdW-DF2's lattice (a = 3.149 Å), and is 6.7 Å thick, with its lowest 50% of atoms held. In rev-vdW-DF2's tests of this slab with Cl, CO and an adatom, a finer k-mesh than the energies' moved an energy of adsorption by up to 0.03 eV (1.5%), a wider cell (where the site was the same) by 0.02 eV (0.8%), and more held layers by 0.02 eV (0.9%), where the percentages are of those energies' mean size. ", "method": "Plane-wave PAW DFT in our DFT code. rev-vdW-DF2 made the structures and vibrations, from starts that learned potentials proposed, and r²SCAN+rVV10, optB88-vdW and RPBE are single points on those structures. optB88-vdW is close kin to rev-vdW-DF2, so their agreement shows little, and RPBE has no dispersion, so it binds large fragments too weakly. A star marks what is adsorbed. Each fragment is alone in its cell on a clean face, where a film that grows is crowded and rough. Energies are electronic, with no zero-point energy unless they say so. The slab is Mo100, with its lowest 50 atoms held, in a cell of 1.75 nm² by 25 Å, with a dipole correction. Its k-mesh is 2×2 shifted for structures and 3×3 for energies, which are extrapolated from a Gaussian smearing of 0.2 eV. Each energy had a search for lower electronic states. rev-vdW-DF2's also tested for a magnet, and the other methods have spin only where it found one. Wavenumbers are with the slab held still, so by the reduced mass the stretch of a bond to one of its atoms is too low, by up to about half where that atom is much the lighter. Reactants and products are each at their lowest found, and apart, from runs that aren't among those timed here. Atoms count as bonded within 1.22 times the sum of their covalent radii plus 0.1 Å, and hollows of different stacking aren't told apart.", "search": "The learned potential PET-MAD began 18 scans and 40 guesses with the bonds half made, and refined the lowest, which it also tried at 24 other places. Another learned potential climbed from 32 copies of the lowest tops. DFT tried 2 of the lowest paths, and a lower one may exist. Moves between sites and conformers are taken to be faster than the step. One calculator jumped between all these structures, which is the likely cause of any warning on its trajectory's energy.", "known_errors": ["Against 15 barriers of small molecules on Ru, Rh, Ir and NiAl, derived from measurements (three are those of functionals that match molecular beams, one of them RPBE), the mean absolute error was 0.41 eV (46% of the mean size) in rev-vdW-DF2, 0.50 (55%) in r²SCAN+rVV10, 0.35 (39%) in optB88-vdW and 0.16 (18%) in RPBE. On average rev-vdW-DF2 put the 7 from the gas 0.56 eV (77%) too low, the 5 splittings on the surface 0.29 eV (31%) too low and the 3 recombinations 0.28 eV (22%) too high. In rev-vdW-DF2, 29 differences between them of over 0.2 eV (0.87 on average) were 58% off, and 86% had the right sign. So rev-vdW-DF2 missed our pass mark (0.2 eV and 25%, with differences under 50% off and 85% right in sign). RPBE met it. Trends between faces are barely tested. No measured case had a halogen, a precursor or a large ligand, or was on Mo or a silicide.", "In all 26 whole reactions that were checked against tabulated enthalpies (of metal halides, carbonyls and RuO₄), all four methods put the way from the gaseous precursor to the film too far uphill, by a mean 1.6 to 1.9 eV a molecule (47% to 57% of the mean size). Their spread doesn't show this error, and how it's shared among the steps is unknown.", "A random 162 steps were searched again on PET-MAD alone, about three times as hard and from another seed. In rev-vdW-DF2 its top was over 0.1 eV lower (about 14% of a typical barrier) in 24, and that much higher in 11. Only 10 of the lower ones were converged saddles that lead to the products, and those were at most 0.5 eV lower.", "As a test of the program alone, VASP made r²SCAN+rVV10 single points on the same structures for 1099 steps of smaller fragments without spin. Its barriers differed from our DFT code's by a mean 0.004 eV (0.6% of their mean size), and by at most 0.03."], "outcome": "The top is a saddle that was converged on DFT's forces, with a negative curvature along its mode. DFT relaxations from its two sides gave the structures before and after it. Those could stop at 0.05 eV/Å, so either may be a shelf and no true minimum.", "top_above_the_reactants_eV": {"rev-vdW-DF2": 1.1, "r²SCAN+rVV10": 1.23, "optB88-vdW": 1.08, "RPBE": 0.94, "range": "0.29 eV, 27% of their mean size (0.15 eV without RPBE)"}, "reaction_energy_eV": {"rev-vdW-DF2": 0.52, "r²SCAN+rVV10": 0.73, "optB88-vdW": 0.35, "RPBE": -0.38, "range": "1.11 eV, 224% of their mean size (0.38 eV without RPBE)", "signs": "differ, but only by RPBE's"}, "rates": {"about": "By transition-state theory, at kT/h over the highest in free energy of the top and the two sides, with no tunnelling, diffusion or count of equivalent paths. Where two fragments meet, a constant is per site, and is to be multiplied by both coverages. The adsorbate's atoms vibrate harmonically on a rigid slab, with imaginary modes and those under 50 cm⁻¹ raised to that, which understates the entropy of what is loosely bound.", "°C": [200, 300, 400], "forward": {"rev-vdW-DF2_zero_point_change_to_the_top_eV": 0.03, "rev-vdW-DF2_prefactor_over_the_top_at_300_°C_per_s": "4.3e+12", "log10_rate_constant_per_s": {"rev-vdW-DF2": [0.6, 2.7, 4.2], "r²SCAN+rVV10": [-0.8, 1.6, 3.3], "optB88-vdW": [0.7, 2.8, 4.3], "RPBE": [2.2, 4.1, 5.4], "range": [3.0, 2.5, 2.1], "range_without_RPBE": [1.5, 1.2, 1.0]}}, "backward": {"rev-vdW-DF2_zero_point_change_to_the_top_eV": -0.09, "rev-vdW-DF2_prefactor_over_the_top_at_300_°C_per_s": "4.1e+08", "log10_rate_constant_per_s": {"rev-vdW-DF2": [3.5, 4.3, 4.9], "r²SCAN+rVV10": [4.4, 5.1, 5.6], "optB88-vdW": [1.9, 3.0, 3.8], "RPBE": [-4.4, -2.2, -0.7], "range": [8.8, 7.3, 6.3], "range_without_RPBE": [2.5, 2.1, 1.8]}}}, "in_rev-vdW-DF2": {"apart": {"Mo((CH3)3CN)2(CH3)Cl*": "Mo to 4 Mo; C to 2 Mo; H to 1 Mo; N to 3 Mo (×2); Cl to 2 Mo", "H*": "H to 3 Mo", "Mo((CH3)3CN)2Cl*": "Mo to 4 Mo; N to 1 Mo; N to 2 Mo; Cl to 2 Mo", "CH4*": "no bond to the slab"}, "along_the_path": {"before": {"eV_against_the_top_on_the_structures_mesh": -0.45, "parting_Mo1–C2_Å": 2.2, "forming_C2–H35_Å": 2.37, "bonded": "Mo to 4 Mo; N to 3 Mo; C to 1 Mo; H to 1 Mo; N to 2 Mo; Cl to 3 Mo; H to 3 Mo"}, "top": {"eV_against_the_top_on_the_structures_mesh": 0.0, "parting_Mo1–C2_Å": 2.33, "forming_C2–H35_Å": 1.44, "bonded": "Mo to 4 Mo; N to 3 Mo; H to 1 Mo (×2); N to 2 Mo; Cl to 3 Mo"}, "after": {"eV_against_the_top_on_the_structures_mesh": -1.51, "parting_Mo1–C2_Å": 4.49, "forming_C2–H35_Å": 1.1, "bonded": "Mo to 4 Mo; N to 3 Mo (×2); Cl to 3 Mo"}}, "at_the_top": {"bonds_to_the_slab_Å": {"Mo1–Mo(s)": [2.46, 2.75, 2.98, 3.0], "N19–Mo(s)": [2.05, 2.12, 2.15], "H21–Mo(s)": [2.16], "N33–Mo(s)": [2.12, 2.2], "Cl34–Mo(s)": [2.6, 2.63, 2.7], "H35–Mo(s)": [2.13]}, "own_bonds_Å": {"Mo1–C2": 2.33, "C6–C10": 1.53, "Mo1–C11": 2.62, "C10–C11": 1.54, "C10–C15": 1.54, "C10–N19": 1.49, "C20–C24": 1.52, "C24–C25": 1.53, "C24–C29": 1.54, "Mo1–N33": 2.07, "C24–N33": 1.51, "Mo1–Cl34": 2.58, "Mo1–H35": 1.84}, "bader_charge_e": -2.04, "bader_charges_e": {"Mo1": 0.78, "C2": -0.27, "C6": 0.01, "C10": 0.35, "C11": -0.06, "C15": -0.0, "N19": -1.21, "C20": -0.07, "C24": 0.33, "C25": 0.01, "C29": 0.01, "N33": -1.19, "Cl34": -0.64}, "work_function_eV": {"clean": 4.84, "with_it": 3.67}, "d_band_centre_of_the_bonded_atoms_when_clean_eV": -0.2, "largest_move_of_a_slab_atom_Å": 0.23, "wavenumbers_cm-1": "891i 68 76 84 86 94 121 126 138 147 162 172 180 192 199 212 217 221 221 228 241 255 261 269 292 293 321 335 365 374 384 388 391 401 486 492 512 513 543 574 759 776 786 860 874 878 882 894 902 909 912 948 979 987 998 1019 1127 1136 1171 1180 1184 1198 1209 1273 1285 1335 1339 1357 1360 1376 1379 1401 1405 1412 1417 1424 1426 1434 1437 1437 1443 1480 1484 1548 2560 2723 2880 2883 2884 2899 2918 2923 2933 2966 2971 2979 2983 2986 2989 2990 2992 3008 3024 3028 3048", "structure_Å": "Mo1 0.00 0.00 2.12; C2 -1.96 -0.43 3.30; H3 -1.47 0.02 4.17; H4 -2.20 -1.48 3.53; H5 -2.90 0.11 3.10; C6 3.18 -2.84 3.45; H7 3.56 -1.85 3.17; H8 3.16 -2.92 4.55; H9 3.88 -3.59 3.06; C10 1.77 -3.08 2.89; C11 0.77 -2.09 3.50; H12 0.37 -2.42 4.47; H13 1.25 -1.11 3.68; H14 -0.11 -2.06 2.81; C15 1.32 -4.50 3.24; H16 1.98 -5.24 2.76; H17 0.29 -4.69 2.90; H18 1.36 -4.66 4.33; N19 1.77 -2.89 1.41; C20 0.23 4.27 2.71; H21 -0.40 4.82 1.95; H22 0.18 4.94 3.59; H23 1.28 4.20 2.40; C24 -0.37 2.90 3.01; C25 -1.84 3.09 3.43; H26 -2.34 2.14 3.65; H27 -2.41 3.58 2.62; H28 -1.89 3.73 4.32; C29 0.43 2.32 4.19; H30 0.30 2.96 5.07; H31 0.09 1.31 4.48; H32 1.50 2.27 3.96; N33 -0.29 2.02 1.78; Cl34 2.52 0.57 2.15; H35 -1.70 -0.65 1.90; Mo(s) -0.75 -1.06 0.03; Mo(s) -1.59 1.59 0.17; Mo(s) 2.01 -1.13 0.21; Mo(s) 1.15 1.57 0.18; Mo(s) 0.28 -3.59 0.06; Mo(s) 3.07 -3.67 0.03; Mo(s) 0.26 4.16 0.01; Mo(s) 3.89 1.48 0.01"}}, "notes": ["Whatever has over nine atoms other than H is in a wider cell than the rest. Each energy is taken against its own cell's clean slab.", "Past the top further bonds part, to give Mo((CH3)3CN)2* + CH4* + Cl*, so the path doesn't end at the equation's products, and any backward rate follows only from detailed balance."], "doubts": ["Some of these results are doubtful; see the notes after them."], "notes_on_the_results": {"doubts": ["Mo((CH3)3CN)2(CH3)Cl* has a ligand that touches its Mo only by another atom than the usual N, which is 3.48 Å away."]}, "run_times": ["a search for a fragment's poses with the learned potential PET-MAD (134 atoms): 2,436 s on 16 vCPUs (Intel Xeon).", "a search for a step's saddles with the learned potential PET-MAD (135 atoms): 3,066 s on 16 vCPUs (AMD EPYC).", "rev-vdW-DF2 search for a saddle and its ends in our DFT code, with the learned potential PET-MAD choosing the steps, 2 runs (135 atoms): 3,042 to 6,766 s each on 16 vCPUs (Intel Xeon).", "rev-vdW-DF2 relaxation of a slab in our DFT code (100 atoms): 112 s on 16 vCPUs (AMD EPYC).", "rev-vdW-DF2 single point on a slab in our DFT code, with a search for lower electronic states, 3 runs (100 to 135 atoms): 64 to 610 s each on 16 vCPUs (AMD EPYC).", "r²SCAN+rVV10 single point on a slab in our DFT code, with a search for lower electronic states, 2 runs (100 to 135 atoms): 253 to 683 s each on 16 vCPUs (AMD EPYC, Intel Xeon).", "optB88-vdW single point on a slab in our DFT code, with a search for lower electronic states, 2 runs (100 to 135 atoms): 78 to 324 s each on 16 vCPUs (AMD EPYC, Intel Xeon).", "RPBE single point on a slab in our DFT code, with a search for lower electronic states, 2 runs (100 to 135 atoms): 63 to 96 s each on 16 vCPUs (AMD EPYC).", "searches for saddles and their ends with a learned potential, and not DFT (135 atoms): 32 s on one shared H100.", "rev-vdW-DF2 force constants of an adsorbate by finite differences in our DFT code, 6 runs (135 atoms): 1,486 to 1,985 s each on 16 vCPUs (AMD EPYC, Intel Xeon)."]}